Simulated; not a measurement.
{"formula": "CuAuSe2S2", "space_group": "P2_1/m", "property": "orbital make-up of the electronic states", "method": {"name": "r²SCAN, with Löwdin's projections of the states", "program": "our DFT code", "known_error": "In our tests on 61 crystals, our DFT code and VASP agreed within 0.05 eV on a centre and 1 point on a share nine times in ten, but another choice of orbitals often changes a share by 10 to 60% of itself, and typically moves a centre by 0.1 eV, or by 0.3 for an early metal's d and 0.7 for a metal's p."}, "notes": ["Our DFT code projects the states on free atoms' orbitals, made orthogonal by Löwdin's method, and our own script averages over energy, so counts and shares are approximate.", "A shell's centre is the mean energy of the middle 80% of its filled states, over all its element's atoms, and its marks are the means around their 10% and 90% points. Its count includes its share of the bonds, so a formally empty shell has one too.", "Energies are from the valence-band top, and states are counted down to −12 eV, or −17 for Se 4p and S 3p. A shell may have gaps between its marks, so its centre is a mean and needn't be a level. Weight in a distant band can pull a mark far out, and the centre too.", "The shares of the highest filled and the lowest empty state are means over any states that are degenerate with them. Those within 0.3 eV can differ, since a flatter band nearby can outweigh that state.", "The rest of the states lies in shells that aren't named, such as most elements' outer s, or in no orbital, as between the atoms. Most metals' empty p shells aren't projected on, so their neighbours' counts and shares take in part of that weight.", "These states are calculated without spin–orbit coupling, which would split Au 5d and Se 4p.", "The remaining notes are on the crystal's structure and ground state.", "r²SCAN puts Cu's and Ag's filled d levels too high, so such a compound's gap is typically 0.6 to 1.1 eV too narrow, and can close."], "structure": {"cell": {"a": 4.376, "b": 7.243, "c": 7.947, "beta": 92.81}, "sites": [["Cu", "2e", 0.4926, 0.25, 0.34], ["Au", "2a", 0, 0, 0], ["Se", "4f", 0.1118, 0.5031, 0.3101], ["S", "2e", 0.5849, 0.25, 0.6278], ["S", "2e", 0.6802, 0.25, 0.0744]], "relaxed_in": "r²SCAN", "starting_structure": "a calculated one from the Open Quantum Materials Database"}, "values": {"filled_shells": {"Cu 3d": {"electrons_per_atom": 9.7, "centre_eV": -2.18, "lower_mark_eV": -3.6, "upper_mark_eV": -0.9}, "Au 5d": {"electrons_per_atom": 9.2, "centre_eV": -4.87, "lower_mark_eV": -6.7, "upper_mark_eV": -3.0}, "Se 4p": {"electrons_per_atom": 4.3, "centre_eV": -3.8, "lower_mark_eV": -7.3, "upper_mark_eV": -0.8}, "S 3p": {"electrons_per_atom": 4.5, "centre_eV": -4.0, "lower_mark_eV": -7.2, "upper_mark_eV": -1.1}}, "shares_within_0.3_eV_of_the_valence_band_top_percent": {"S 3p": 33, "Cu 3d": 30, "Se 4p": 30, "Au 5d": 2, "the rest": 5}, "shares_within_0.3_eV_of_the_conduction_band_bottom_percent": {"Se 4p": 37, "S 3p": 25, "Au 5d": 20, "Cu 3d": 7, "the rest": 12}, "shares_of_the_highest_filled_state_percent": {"S 3p": 36, "Se 4p": 29, "Cu 3d": 27, "Au 5d": 3, "the rest": 5}, "shares_of_the_lowest_empty_state_percent": {"Se 4p": 35, "S 3p": 22, "Au 5d": 20, "Cu 3d": 12, "the rest": 12}}, "ground_state": {"method": "r²SCAN", "program": "our DFT code", "energy_above_hull_meV_per_atom": 42, "magnetic_order": "none"}, "run_times": {"this_property": ["Our DFT code, r²SCAN single point with density of states (12 atoms, 112 k-points, 728-point k-mesh for the density of states): 35 s on 16 vCPUs (AMD EPYC)."]}}